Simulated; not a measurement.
{"conductor": "WC (WC type)", "boundary": "Σ19 (32-50) twin boundary", "disorientation_deg": 46.8, "series": ["The resistance of grain boundaries in WC (WC type): twins by 180° on planes through [0001]", "The resistance of grain boundaries in WC (WC type): twins by 180° about the boundary's normal", "The resistance of the Σ19 (32-50) twin boundary in WC type conductors"], "method": "Landauer transmission at zero bias between two semi-infinite perfect crystals, from plane-wave PAW DFT in our DFT code, in r²SCAN, PBEsol, LAK (the meta-GGA of Lebeda, Aschebrock and Kümmel) and PBEsol+SOC (with spin–orbit coupling), all on one structure. The junction's potential comes from a slab of 254 atoms, with about 25 Å or more of each crystal, k-points that span 57 Å or more, Fermi–Dirac occupations at 300 K and no search for lower electronic states. Each crystal's potential comes from a bulk run of its own. The plane waves fade out smoothly around 390 eV in r²SCAN, 390 eV in PBEsol, 570 eV in LAK and 390 eV in PBEsol+SOC. The conductance per area, G, is averaged over the electrons' energies at 300 K, with the atoms at rest, and is summed over 742 inequivalent k-points in r²SCAN, which the program refined. With G₁ and G₂ the perfect crystals' ballistic conductances, the specific resistance is 1/G − (1/G₁ + 1/G₂)/2, a formula that takes the arriving electrons' directions to be randomised. 1 fΩ m² is 10⁻¹⁵ Ω m². In r²SCAN, PBEsol, LAK and PBEsol+SOC we left out the program's second self-consistent run, at 300 K and on refined k-points.", "structure_found_by": "The clean boundary is flat, ordered and at 0 K. 6,304 trials on interatomic potentials, ranked by the learned potential PET-MAD, proposed its forms, at the crystal's own composition. r²SCAN relaxed the best in a periodic bicrystal, whose boundaries are about 12 Å apart, and this is the lowest that ended soundly, or the simplest that ties with it. It was then set between two perfect crystals at r²SCAN's lattice, which were held at the offset of that bicrystal's grains, and r²SCAN relaxed the 24 Å between them again, in a slab with about 7 Å or more of each.", "tests": "On 15 ordered grain boundaries in 11 conductors, 25 Å of each crystal in the slab changed the resistance by at most 0.5%. Relaxing a region about 10 Å thicker around each of those boundaries changed its resistance by at most 2%. As a second code, SIESTA with TBtrans repeated 200 of our smaller ordered boundaries in PBEsol, on the same structures and by the same formula. Of those, 95 had a guest, and 183 were drawn at random. It gave no result on 2 more. Our DFT code's whole resistance differed from SIESTA's by a median 1.3%, and by at most 20%.", "lab_check": "We found no usable measurement of the resistance of a boundary or fault in such a compound. On elemental metals' clean boundaries this method missed its lab check, as in earlier studies, since real polycrystals resisted up to several times as much.", "results": {"r²SCAN": {"specific_resistance_fOhm_m2": 10.6, "conductance_per_fOhm_m2": 0.06974, "perfect_crystal's_ballistic_conductance_per_fOhm_m2": 0.269, "percent_of_channels_reflected": 74.1, "program's_estimate_of_the_k_sum's_error_in_the_conductance_percent": 0.8}, "PBEsol": {"specific_resistance_fOhm_m2": 10.0, "conductance_per_fOhm_m2": 0.07481, "perfect_crystal's_ballistic_conductance_per_fOhm_m2": 0.3, "percent_of_channels_reflected": 75.1, "program's_estimate_of_the_k_sum's_error_in_the_conductance_percent": 0.8}, "LAK": {"specific_resistance_fOhm_m2": 11.3, "conductance_per_fOhm_m2": 0.06162, "perfect_crystal's_ballistic_conductance_per_fOhm_m2": 0.203, "percent_of_channels_reflected": 69.6, "program's_estimate_of_the_k_sum's_error_in_the_conductance_percent": 0.7}, "PBEsol+SOC": {"specific_resistance_fOhm_m2": 10.6, "conductance_per_fOhm_m2": 0.06992, "perfect_crystal's_ballistic_conductance_per_fOhm_m2": 0.273, "percent_of_channels_reflected": 74.3, "program's_estimate_of_the_k_sum's_error_in_the_conductance_percent": 0.8}}, "range_across_methods_as_percent_of_their_mean": 11.8, "resistivity_that_one_such_boundary_across_a_line_every_10_nm_would_add_uOhm_cm": {"r²SCAN": 106, "PBEsol": 100, "LAK": 113, "PBEsol+SOC": 106}, "copper_calculated_likewise": {"boundary": "Σ5 (210)[001] symmetric tilt boundary", "specific_resistance_fOhm_m2": {"r²SCAN": 0.142, "PBEsol": 0.14, "LAK": 0.146}, "this_boundary's_over_that": {"r²SCAN": 75, "PBEsol": 71, "LAK": 77}}, "the_boundary": {"about": "In r²SCAN, for the clean boundary in the periodic bicrystal. A bond joins unlike atoms within 2.75 Å. An atom is disturbed if its neighbours lie, as a root mean square, over a tenth of the shortest bond from their places in either grain.", "lattice_constants_A": [2.913, 2.913, 2.836], "energy_J_m2": 3.683, "excess_volume_A3_per_A2": 0.15, "repeat's_area_A2": 36.0, "the_boundary's_plane_is": "no mirror or glide plane", "disturbed_atoms_per_nm2": 55.6, "net_bonds_missing_per_nm2": 13.9, "shortest_distances_A": {"bicrystal": {"C–C": 2.45, "C–W": 2.04, "W–W": 2.73}, "bulk": {"C–C": 2.84, "C–W": 2.2, "W–W": 2.84}}}, "its_electrons": {"method": "r²SCAN", "percent_reflected_at_0.15_eV_below_the_Fermi_level_at_it_and_0.15_eV_above": [80, 74, 65], "least_and_most_Bader_charge_e": {"between_the_crystals": {"C": [-1.51, -1.28], "W": [1.07, 1.73]}, "in_the_lower_crystal": {"W": 1.49, "C": -1.49}}}, "structure": {"repeat_in_the_plane_A": [[2.8357, 0.0, 0.0], [0.0, 12.696, 0.0]], "lower_crystal": {"fills_the_heights_below_A": -0.196, "vectors_A": [[2.8357, 0.0, 0.0], [0.0, 12.696, 0.0], [0.0, 5.0116, 0.5787]], "atoms_A": [["W", -0.709, 7.722, 4.337], ["C", 0.709, 6.719, 5.687]]}, "atoms_between_A": [["C", 0.709, 7.387, -0.099], ["W", 2.127, 10.724, 0.287], ["C", 0.709, 12.397, 0.476], ["W", 2.127, 3.046, 0.857], ["C", 0.709, 4.717, 1.052], ["W", 2.127, 8.055, 1.45], ["C", 0.709, 9.724, 1.644], ["W", 2.127, 0.366, 2.015], ["C", 0.709, 2.039, 2.201], ["W", 2.127, 5.391, 2.593], ["C", 0.709, 7.059, 2.802], ["W", 2.127, 10.385, 3.191], ["C", 0.709, 12.056, 3.368], ["W", 2.127, 2.712, 3.734], ["C", 0.709, 4.387, 3.932], ["W", 2.127, 7.722, 4.359], ["C", 0.709, 9.386, 4.555], ["W", 2.127, 0.022, 4.903], ["C", 0.709, 1.696, 5.069], ["W", 2.127, 5.064, 5.469], ["C", 0.709, 6.731, 5.715], ["W", 2.127, 10.041, 6.11], ["C", 0.709, 11.706, 6.258], ["W", 2.127, 2.37, 6.593], ["C", 0.709, 4.052, 6.786], ["W", 2.127, 7.395, 7.289], ["C", 0.709, 9.056, 7.494], ["W", 2.127, 12.363, 7.781], ["C", 0.709, 1.339, 7.899], ["W", 2.127, 4.738, 8.307], ["C", 0.709, 6.409, 8.655], ["W", 2.127, 9.689, 9.082], ["C", 0.709, 11.361, 9.179], ["W", 2.127, 2.003, 9.428], ["C", 0.709, 3.689, 9.572], ["W", 2.127, 7.079, 10.304], ["C", 0.709, 8.688, 10.334], ["C", 0.709, 0.93, 10.523], ["W", 2.127, 12.056, 10.676], ["W", 2.127, 4.384, 11.033], ["C", 0.709, 5.881, 11.488], ["W", 0.709, 2.071, 12.215], ["W", 0.709, 9.627, 12.337], ["C", 2.127, 0.474, 12.459], ["C", 2.127, 8.096, 12.707], ["W", 0.709, 4.66, 13.346], ["C", 2.127, 3.033, 13.554], ["W", 0.709, 12.331, 13.727], ["C", 2.127, 10.624, 13.784], ["W", 0.709, 7.369, 14.182], ["C", 2.127, 5.717, 14.548], ["W", 0.709, 2.296, 15.032], ["C", 2.127, 0.614, 15.148], ["W", 0.709, 9.986, 15.4], ["C", 2.127, 8.332, 15.58], ["W", 0.709, 5.002, 16.117], ["C", 2.127, 3.329, 16.339], ["W", 0.709, 12.638, 16.654], ["C", 2.127, 10.965, 16.789], ["W", 0.709, 7.664, 17.168], ["C", 2.127, 6.007, 17.428], ["W", 0.709, 2.636, 17.849], ["C", 2.127, 0.953, 18.012], ["W", 0.709, 10.31, 18.345], ["C", 2.127, 8.647, 18.534], ["W", 0.709, 5.321, 18.973], ["C", 2.127, 3.648, 19.181], ["W", 0.709, 0.284, 19.542], ["C", 2.127, 11.306, 19.712], ["W", 0.709, 7.984, 20.096], ["C", 2.127, 6.319, 20.311], ["W", 0.709, 2.968, 20.711], ["C", 2.127, 1.293, 20.892], ["W", 0.709, 10.647, 21.26], ["C", 2.127, 8.978, 21.452], ["W", 0.709, 5.646, 21.855], ["C", 2.127, 3.975, 22.053], ["W", 0.709, 0.625, 22.429], ["C", 2.127, 11.649, 22.616], ["W", 0.709, 8.315, 23.002], ["C", 2.127, 6.647, 23.2], ["W", 0.709, 3.302, 23.589]], "upper_crystal": {"fills_the_heights_above_A": 23.679, "vectors_A": [[-2.8357, 0.0, 0.0], [0.0, -12.696, 0.0], [0.0, -5.0116, 0.5787]], "atoms_A": [["W", 3.545, 4.974, 16.06], ["C", 2.127, 5.977, 17.41]]}}, "run_times": ["r²SCAN relaxation between two leads, in our DFT code (130 atoms): 201 s on 32 vCPUs (Intel Xeon).", "r²SCAN transmission in our DFT code (254 atoms): 2,688 s on 32 vCPUs (AMD EPYC).", "PBEsol transmission in our DFT code (254 atoms): 4,524 s on 32 vCPUs (Intel Xeon).", "LAK transmission in our DFT code, in which at least one calculation stopped for want of memory (254 atoms): 864 s on 32 vCPUs (AMD EPYC).", "LAK transmission in our DFT code (254 atoms): 307 s on one H100.", "PBEsol+SOC transmission in our DFT code (254 atoms): 987 s on one H100."]}